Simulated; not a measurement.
{"series": "Bi through openings in monolayer 1H-TaS₂", "what_changes": "the opening", "about": "These values are gathered from the members' own records, and the series may have further members that aren't given here. A pair of members is compared in the methods that have both. The methods disagree on it if two put it in opposite orders, each by more than any stated margin, and it's otherwise too close to tell if one is within that margin. Signs are counted likewise. A percentage is null where the mean size is within the margin. Agreement between methods doesn't show that they're right.", "quantities": [{"quantity": "the barrier for one neutral atom to pass through, from where it lands on the upper face (0 where it falls into the opening; a low one can hide a deep trap, as it leaves out the energy to get away), in eV", "methods_and_checks": ["Plane-wave PAW DFT in our DFT code, on a neutral, free-standing sheet. r²SCAN+rVV10 (in TaS₂ and NbS₂, rev-vdW-DF2) relaxed the minima and paths, which the learned potential PET-MAD-S 1.6 proposed, and the other functionals are single points at its structures. The barriers are unchecked, as we found no measured one for a metal's passage through a known opening. Against related measurements, mostly on supported sheets or bulk crystals, r²SCAN+rVV10 missed two of our marks. Taking a top under the free atom's energy plus 0.3 eV as passable, it gave 4 of 5 reported outcomes (3 of them inferred with DFT's help), but not the only one that was blocked, Au at bilayer silica. For K on graphene it gave a binding 46% (0.46 eV) stronger, and a height just over 7% lower, than those on graphite, against marks of 25% and 7%. It met our marks on 6 bond lengths in graphene's holes (1.2% off on average; 4 are EXAFS fits of N-doped carbon powders) and on adatoms' sites and magnetism (5 of 6 right, but not Co's site). The search can miss a lower path or minimum. A second one, with other random starts and twice the effort, moved 5 of 58 random cases' barriers by over 0.1 eV: one down by 0.4 eV (53%), and four up by 8 to 14%. Another learned potential led DFT to a barrier over 0.1 eV lower in 2 of 27 (by 4 to 5%), and to such a deeper minimum in 1 of 28 (by 7% of its binding). Cells about twice as large moved 10 barriers by 0.05 eV on average (1.5% of their mean, but 45% of the smallest), and their binding energies by up to 7%, though the cases that depend most on the k-mesh weren't among them. In 4 cases VASP, on the same structures, differed by up to 0.02 eV in the barrier (at most 8%) and up to 0.13 eV in the binding energy (29% of that one)."], "members": [{"member": "O in place of one S of the upper face", "rev-vdW-DF2": 4.88, "r²SCAN+rVV10": 5.22, "RPBE": 4.71}, {"member": "no defect", "rev-vdW-DF2": 5.7, "r²SCAN+rVV10": 5.94, "RPBE": 5.71}, {"member": "one S vacancy in the upper face", "rev-vdW-DF2": 4.93, "r²SCAN+rVV10": 4.91, "RPBE": 4.96}, {"member": "one Ta vacancy", "note": "In rev-vdW-DF2 the opening holds the atom 1.8 eV more tightly than the perfect sheet does, so getting away costs more than passing.", "rev-vdW-DF2": 1.07, "r²SCAN+rVV10": 1.18, "RPBE": 1.26}, {"member": "two S vacancies, one in each face and as close as they can be", "rev-vdW-DF2": 2.07, "r²SCAN+rVV10": 1.84, "RPBE": 2.45}], "agreement": {"margin": 0.1, "all methods": {"on_each_member's_sign": {"agree": 5, "disagree": 0}, "on_each_pair's_order": {"agree": 9, "disagree": 1}}, "r²SCAN+rVV10 against rev-vdW-DF2": {"on_each_member's_sign": {"agree": 5, "disagree": 0}, "on_each_pair's_order": {"agree": 9, "disagree": 0, "too_close_to_tell": 1}, "mean_difference": 0.088, "mean_absolute_difference_as_percent_of_the_mean_size": 5.0, "mean_absolute_difference_in_changes_between_members_as_percent_of_their_mean_size": 11.6}, "RPBE against rev-vdW-DF2": {"on_each_member's_sign": {"agree": 5, "disagree": 0}, "on_each_pair's_order": {"agree": 9, "disagree": 0, "too_close_to_tell": 1}, "mean_difference": 0.088, "mean_absolute_difference_as_percent_of_the_mean_size": 4.2, "mean_absolute_difference_in_changes_between_members_as_percent_of_their_mean_size": 10.6}}}, {"quantity": "the atom's binding energy in the deepest minimum that was found at the opening with the sheet's atoms in their places, from the free atom (positive where it binds), in eV", "methods_and_checks": ["Plane-wave PAW DFT in our DFT code, on a neutral, free-standing sheet. r²SCAN+rVV10 (in TaS₂ and NbS₂, rev-vdW-DF2) relaxed the minima and paths, which the learned potential PET-MAD-S 1.6 proposed, and the other functionals are single points at its structures. The barriers are unchecked, as we found no measured one for a metal's passage through a known opening. Against related measurements, mostly on supported sheets or bulk crystals, r²SCAN+rVV10 missed two of our marks. Taking a top under the free atom's energy plus 0.3 eV as passable, it gave 4 of 5 reported outcomes (3 of them inferred with DFT's help), but not the only one that was blocked, Au at bilayer silica. For K on graphene it gave a binding 46% (0.46 eV) stronger, and a height just over 7% lower, than those on graphite, against marks of 25% and 7%. It met our marks on 6 bond lengths in graphene's holes (1.2% off on average; 4 are EXAFS fits of N-doped carbon powders) and on adatoms' sites and magnetism (5 of 6 right, but not Co's site). The search can miss a lower path or minimum. A second one, with other random starts and twice the effort, moved 5 of 58 random cases' barriers by over 0.1 eV: one down by 0.4 eV (53%), and four up by 8 to 14%. Another learned potential led DFT to a barrier over 0.1 eV lower in 2 of 27 (by 4 to 5%), and to such a deeper minimum in 1 of 28 (by 7% of its binding). Cells about twice as large moved 10 barriers by 0.05 eV on average (1.5% of their mean, but 45% of the smallest), and their binding energies by up to 7%, though the cases that depend most on the k-mesh weren't among them. In 4 cases VASP, on the same structures, differed by up to 0.02 eV in the barrier (at most 8%) and up to 0.13 eV in the binding energy (29% of that one)."], "members": [{"member": "O in place of one S of the upper face", "note": "In rev-vdW-DF2 a minimum away from the opening lies 0.06 eV deeper.", "rev-vdW-DF2": 2.34, "RPBE": 1.46}, {"member": "no defect", "rev-vdW-DF2": 2.37, "RPBE": 1.44}, {"member": "one S vacancy in the upper face", "rev-vdW-DF2": 2.86, "r²SCAN+rVV10": 2.34, "RPBE": 1.97}, {"member": "one Ta vacancy", "rev-vdW-DF2": 4.13, "r²SCAN+rVV10": 3.97, "RPBE": 3.41}, {"member": "two S vacancies, one in each face and as close as they can be", "rev-vdW-DF2": 3.32, "r²SCAN+rVV10": 2.94, "RPBE": 2.32}]}]}